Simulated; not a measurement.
{"material": "amorphous Nb₂O₅", "defect": "O vacancy", "method": "These results are calculated by density functional theory, in the hybrid HSE06 unless a key names another functional. The film is modelled by 6 periodic cells, with no surface, which were chosen from 8 for a low energy and a wide gap. First the learned potential PET-MAD-S 1.6 quenched them from the melt at about 60 K/ps, with springs to keep hot anions from pairing. r²SCAN then aged each by keeping whichever of over 100 local disturbances lowered it, and r²SCAN+rVV10 relaxed it to zero stress. Plain r²SCAN then relaxed its atoms once more. Each site is a random O atom of a cell. The film only relaxes about the defect, and isn't melted or annealed with it. The search can move the defect by a bond or more, and to another place at each charge. Our plane-wave PAW DFT code relaxed each charge at fixed volume and spin, first in r²SCAN (500 eV) from distorted starts and from the neighbouring charges' structures, and then in HSE06 (450 eV) from the best of those, at Γ. Spin–orbit coupling and zero-point motion are left out. Charged cells have Kumagai and Oba's correction, and vertical levels that of Gake et al., both in our own code, with the film's dielectric constants from perturbation theory in r²SCAN, at Γ in one to three of its cells. A carrier that is trapped away from the defect gets a point charge of its own, even in a neutral cell. Where such a neutral has one pair and no spin, the defect's point charge is shifted by the dipole of the ions' moves. With a distant carrier the correction is rough, and can be off by more than the error stated below.", "known_error": "In our tests, mostly on vacancies, H and main-group guests in oxides and nitrides, a site's thermodynamic level in HSE06 moved by 0.05 eV in VASP at the same structures (root mean square), by 0.2 in a cell four times as large, and by 0.2 with 60% more starts, which moved a mean of six sites by 0.1. Most hardly moved, and a few by 1 eV or more. Those starts moved HSE06's vertical levels by 0.4 eV, and formation energies in both HSE06 and r²SCAN by 0.2, apart from two sites in Si₃N₄. Where we compared them, HSE06's gaps of such cells lay from about 1.5 eV under measured ones (SiO₂ and AlN) to about 1 over (Nb₂O₅), so whether a level near an edge is in a real film's gap isn't settled.", "check_against_measurements": "In HSE06, eleven vertical levels in amorphous oxides were 0.9 eV from measured absorption, photoemission and detrapping energies (root mean square), which misses our bar of 0.6, though an absorption also has the attraction that these leave out. The error in a change was 1.2 eV, against 2.1 for predicting none. HSE06's thermodynamic levels in two silicate glasses failed against redox potentials in melts: under 80% of pairs were in order, and changes were worse than predicting none. A melt compensates each charge and these cells don't, and the errors follow the defect's charge, by about 1 eV for each unit.", "warnings": ["Some of these results are doubtful; see the notes after them."], "definitions": "A level is the Fermi level at which two relaxed charges are equal in energy, whatever barrier lies between them. A vertical level keeps the atoms of its first charge, and has no attraction between electron and hole. Each method's edges are its own highest filled and lowest empty levels of the same cell with nothing added. They can be tail states, and they and the film's own traps can lie on the miscoordinated atoms that a fast quench leaves. U is the level at which a charge gains an electron less that at which it loses one. It is given only at sites where every carrier is on or beside the defect, so its mean needn't be the difference of the mean levels. A carrier counts as spread if under about half of it lies in a sphere of 15 atoms' volume. So small a cell can't hold a shallow, hydrogen-like state. A state with no unpaired electron is spin-restricted. Each method has its own state of each charge, which is the lowest that it found before any correction, except that one with a spread carrier has to be 0.7 eV lower to count, and one with a carrier trapped elsewhere 0.5 eV. Charges that weren't tried can be lower, as the film itself can trap further carriers. A bond is any contact within 0.45 Å of the covalent radii's sum that no third atom bridges at over 80°. But two cations, or two anions, that have two N or O neighbours in common count as bonded only if they share a filled orbital near the gap. Formation energies have the Fermi level at the method's own valence edge, and exchange atoms with O₂ molecules. They leave out what the glass itself gained, where undoing the defect shows a gain. That as first relaxed is of the vacancy where it was made, with no search. An atom's spin or share is that in its Voronoi cell. Where a state lists contacts between the film's cations, two that have an N or O neighbour in common appear only if they share a filled orbital near the gap. A real bond can be missing from that list.", "charges_tried": ["+2", "+1", "0", "−1", "−2"], "site": "6 of 6", "place_angstrom": [9.44, 6.61, 9.2], "bonds_of_the_O_that_was_there_in_r2scan": "Nb at 1.73, Nb at 2.20 Å", "the_host_cells_atoms_by_number_of_bonds_in_r2scan": {"Nb": {"5": 9, "6": 20, "7": 1}, "O": {"2": 53, "3": 22}}, "structure_before_relaxing_made_from_the_r2scan_host": {"lattice_angstrom": [[11.808, 0.078, 0.172], [0.081, 12.061, 0.189], [0.17, 0.193, 11.564]], "positions_angstrom": {"Nb1": [1.4, 2.1, 8.36], "Nb2": [10.5, 6.53, 1.92], "Nb3": [9.65, 1.28, 10.69], "Nb4": [4.35, 5.59, 1.29], "Nb5": [10.53, -0.18, 7.41], "Nb6": [2.66, 8.62, 11.53], "Nb7": [7.25, 11.59, 5.54], "Nb8": [3.78, 3.42, 11.04], "Nb9": [8.13, 6.07, 8.19], "Nb10": [0.38, 10.86, 0.09], "Nb11": [7.42, 11.78, 2.17], "Nb12": [10.66, 3.67, 7.76], "Nb13": [3.9, 12.07, 6.89], "Nb14": [3.47, 6.8, 9.14], "Nb15": [1.7, 10.19, 8.16], "Nb16": [0.68, 6.82, 7.58], "Nb17": [5.21, 10.24, 10.02], "Nb18": [7.76, 9.81, 8.14], "Nb19": [9.31, 5.23, 4.68], "Nb20": [3.85, 11.84, 0.8], "Nb21": [2.68, 10.87, 4.25], "Nb22": [6.18, 6.66, 3.49], "Nb23": [5.4, 8.5, 6.5], "Nb24": [10.26, 8.27, 10.38], "Nb25": [0.39, 8.08, 4.06], "Nb26": [10.78, 11.49, 3.69], "Nb27": [6.91, 3.83, 10.69], "Nb28": [8.99, 3.09, 1.9], "Nb29": [7.23, 8.33, 1.03], "Nb30": [9.76, 2.01, 5.07], "O31": [9.65, 0.31, 9.01], "O32": [8.76, 11.16, 7.08], "O33": [6.53, 8.37, 2.99], "O34": [4.56, 5.55, 3.13], "O35": [7.86, 4.0, 0.78], "O36": [9.3, 9.25, 8.92], "O37": [8.95, 4.15, 8.1], "O38": [3.13, 1.52, 7.48], "O39": [3.54, 11.09, 2.6], "O40": [8.52, 8.05, 11.17], "O41": [2.12, 8.45, 7.82], "O42": [8.92, 11.32, 3.78], "O43": [4.06, 8.52, 9.94], "O44": [11.63, 10.32, 7.73], "O45": [5.38, 2.93, 10.02], "O46": [1.07, 11.57, 3.88], "O47": [8.59, 12.14, 0.4], "O48": [10.52, 1.47, 3.41], "O49": [10.65, 0.1, 5.48], "O50": [1.2, 9.24, 1.0], "O51": [8.76, 3.35, 3.97], "O52": [7.39, 7.77, 7.79], "O53": [10.42, 3.85, 5.63], "O54": [1.55, 10.18, 10.07], "O55": [5.68, 9.51, 8.2], "O56": [1.85, -0.2, 0.31], "O57": [0.6, 7.28, 5.76], "O58": [7.88, 1.55, 2.22], "O59": [11.63, 7.89, 9.05], "O60": [11.06, 9.59, 4.28], "O61": [0.93, 3.16, 7.03], "O62": [9.0, 7.5, 2.02], "O63": [0.61, 0.41, 8.04], "O64": [2.15, 5.81, 8.1], "O65": [5.83, 7.07, 5.28], "O66": [11.31, 5.48, 7.65], "O67": [4.27, 9.58, 5.63], "O68": [11.33, 2.8, 9.3], "O69": [7.06, 9.7, 6.09], "O70": [6.43, 11.58, 3.91], "O71": [2.22, 11.02, 6.42], "O72": [6.16, 9.24, 11.4], "O73": [7.09, 10.8, 9.58], "O74": [10.04, 2.34, 0.6], "O75": [3.72, 12.33, 5.03], "O76": [10.76, 6.7, 0.09], "O77": [7.69, 5.64, 3.65], "O78": [3.58, 10.91, 8.48], "O79": [8.21, 2.59, 10.23], "O80": [10.92, 9.77, 11.18], "O81": [10.13, 4.73, 2.36], "O82": [2.89, 4.44, 0.81], "O83": [3.63, 1.73, 0.57], "O84": [8.56, 5.84, 6.23], "O85": [6.29, 6.77, 12.87], "O86": [10.43, 6.61, 4.22], "O87": [5.85, 12.08, 6.72], "O88": [8.09, 1.23, 5.4], "O89": [7.86, 10.03, 1.57], "O90": [5.8, 11.97, 1.4], "O91": [12.19, 7.25, 2.57], "O92": [4.55, 7.18, 7.61], "O93": [3.89, 10.16, 11.7], "O94": [3.44, 7.24, 1.1], "O95": [5.35, 4.08, 0.52], "O96": [11.53, 12.59, 11.05], "O97": [1.99, 9.0, 4.07], "O98": [11.13, 11.21, 1.91], "O99": [4.16, 5.46, 10.14], "O100": [2.41, 2.93, 9.84], "O101": [6.97, 5.29, 9.54], "O102": [1.99, 7.28, 10.41], "O103": [4.86, 12.02, 10.57], "O104": [10.28, 1.85, 7.01]}}, "gap_in_hse06_ev": 4.32, "gap_in_r2scan_ev": 3.23, "levels": [{"charges": "+2/+1", "above_valence_edge_in_hse06_ev": 3.85, "below_conduction_edge_in_hse06_ev": 0.47, "above_valence_edge_in_r2scan_ev": 2.98}, {"charges": "+1/0", "above_valence_edge_in_hse06_ev": 4.01, "below_conduction_edge_in_hse06_ev": 0.31, "above_valence_edge_in_r2scan_ev": 3.17, "notes_on_hse06": ["Here a carrier lies mainly on the film's atoms beyond the defect's first neighbours at charge 0, in a trap that the film has anyway or that the defect made, or the defect has moved."]}, {"charges": "0/−1", "above_valence_edge_in_hse06_ev": null, "below_conduction_edge_in_hse06_ev": null, "above_valence_edge_in_r2scan_ev": 3.06, "notes_on_hse06": ["Here there is no value, as our model of point charges can't reliably place the carriers of charge −1."]}, {"charges": "−1/−2", "above_valence_edge_in_hse06_ev": null, "below_conduction_edge_in_hse06_ev": null, "notes_on_hse06": ["Here there is no value, as our model of point charges can't reliably place the carriers of charge −1."]}, {"charges": "+1/−1", "above_valence_edge_in_hse06_ev": null, "below_conduction_edge_in_hse06_ev": null, "above_valence_edge_in_r2scan_ev": 3.12, "notes_on_hse06": ["Here there is no value, as our model of point charges can't reliably place the carriers of charge −1."]}], "vertical_levels": [{"from_charge": "+1", "to_charge": "+2", "above_valence_edge_in_hse06_ev": 3.04, "below_conduction_edge_in_hse06_ev": 1.28}], "neutral_formation_energy_as_first_relaxed_in_hse06_ev": 4.81, "neutral_formation_energy_as_first_relaxed_in_r2scan_ev": 4.69, "states_in_hse06": [{"charge": "+2", "unpaired_electrons": 0, "lowest_of_the_charges_tried_at_fermi_levels": "unknown, as one charge has no reliable energy", "formation_energy_in_hse06_ev": -3.87, "formation_energy_in_r2scan_ev": -2.02, "correction_included_in_hse06_ev": -0.17, "O_atoms_that_moved_over_1.2_angstrom_and_may_have_moved_the_defect": 2, "unpaired_electrons_tried_in_either_method": [0], "starts": {"HSE06": 2, "r²SCAN": 12}, "largest_force_ev_per_angstrom": 0.025, "relaxed_positions_of_atoms_that_moved_over_0.15_angstrom": {"Nb1": [1.48, 2.16, 8.2], "Nb2": [10.24, 6.57, 2.13], "Nb3": [9.55, 1.15, 10.77], "Nb4": [3.97, 5.5, 1.13], "Nb6": [2.48, 8.59, 11.12], "Nb7": [7.44, 11.69, 5.44], "Nb9": [7.58, 5.85, 8.14], "Nb12": [10.82, 3.91, 7.83], "Nb13": [4.05, 12.14, 6.73], "Nb14": [4.0, 6.62, 8.96], "Nb15": [1.65, 10.5, 8.06], "Nb16": [0.95, 7.02, 7.91], "Nb17": [5.09, 10.26, 9.84], "Nb18": [7.83, 9.57, 7.85], "Nb19": [8.64, 5.05, 4.84], "Nb21": [2.71, 11.07, 4.22], "Nb22": [5.64, 6.62, 3.58], "Nb23": [5.57, 8.79, 5.6], "Nb24": [10.19, 8.4, 10.49], "Nb25": [0.39, 8.32, 4.43], "Nb26": [10.83, 11.64, 3.74], "Nb27": [6.98, 3.79, 10.97], "Nb28": [9.16, 2.94, 1.98], "Nb29": [7.1, 8.28, 0.9], "Nb30": [9.84, 2.13, 5.21], "O33": [6.26, 8.38, 3.78], "O34": [4.07, 5.66, 2.97], "O35": [7.84, 3.81, 1.03], "O36": [9.16, 9.41, 9.06], "O37": [9.26, 4.73, 8.38], "O40": [8.43, 7.92, 11.1], "O41": [1.9, 8.8, 7.61], "O43": [4.19, 8.42, 9.63], "O44": [11.56, 10.47, 7.79], "O46": [1.1, 11.75, 3.85], "O47": [8.54, 11.9, 0.4], "O49": [10.74, 0.33, 5.52], "O50": [1.07, 9.01, 0.7], "O52": [8.17, 7.5, 7.84], "O53": [10.12, 4.01, 5.85], "O55": [5.97, 8.74, 7.41], "O57": [0.39, 7.43, 6.07], "O59": [11.29, 7.74, 9.12], "O60": [11.09, 9.85, 4.6], "O61": [0.95, 3.11, 6.82], "O62": [8.6, 7.3, 2.04], "O64": [2.73, 6.19, 7.69], "O65": [4.88, 7.03, 5.29], "O66": [11.9, 5.45, 7.94], "O67": [4.32, 10.07, 5.39], "O68": [11.58, 2.95, 9.23], "O69": [7.38, 9.76, 5.76], "O71": [2.28, 11.23, 6.37], "O72": [6.2, 9.29, 11.2], "O73": [6.74, 10.6, 8.95], "O75": [3.73, 12.56, 4.94], "O76": [10.67, 7.0, 0.36], "O77": [7.01, 5.45, 3.85], "O78": [3.83, 10.85, 8.33], "O79": [8.21, 2.51, 10.36], "O80": [10.81, 9.91, 11.2], "O81": [10.13, 4.71, 2.16], "O82": [2.71, 4.22, 0.81], "O83": [3.61, 1.56, 0.46], "O84": [7.6, 5.14, 6.42], "O85": [5.98, 7.15, 13.13], "O86": [9.62, 6.41, 4.35], "O87": [5.99, 12.1, 6.57], "O88": [8.21, 1.36, 5.49], "O89": [7.59, 9.85, 1.77], "O91": [11.73, 7.39, 3.1], "O92": [5.67, 6.13, 8.21], "O93": [3.77, 10.06, 11.5], "O94": [3.15, 7.13, 0.65], "O95": [5.27, 4.21, 0.61], "O97": [1.99, 9.17, 4.22], "O99": [4.01, 5.44, 10.32], "O100": [2.55, 2.94, 9.69], "O101": [7.35, 5.28, 10.03], "O102": [1.91, 7.34, 9.78], "O104": [10.3, 1.99, 7.15]}}, {"charge": "+1", "unpaired_electrons": 1, "carriers": "on or beside the defect", "lowest_of_the_charges_tried_at_fermi_levels": "unknown, as one charge has no reliable energy", "formation_energy_in_hse06_ev": -0.02, "formation_energy_in_r2scan_ev": 0.96, "correction_included_in_hse06_ev": -0.11, "O_atoms_that_moved_over_1.2_angstrom_and_may_have_moved_the_defect": 1, "atoms_with_most_spin": [{"atom": "Nb9", "spin": 0.56, "from_where_the_vacancy_was_made_angstrom": 2.2, "bonds": "O at 1.80, O at 1.91, O at 2.02, O at 2.02, O at 2.07 Å"}, {"atom": "Nb19", "spin": 0.15, "from_where_the_vacancy_was_made_angstrom": 4.7, "bonds": "O at 1.77, O at 1.83, O at 1.96, O at 1.99, O at 2.11 Å"}], "other_minima": [{"uncorrected_energy_over_this_in_hse06_ev": 0.43, "unpaired_electrons": 1}], "unpaired_electrons_tried_in_either_method": [1], "starts": {"HSE06": 6, "r²SCAN": 15}, "largest_force_ev_per_angstrom": 0.029, "relaxed_positions_of_atoms_that_moved_over_0.15_angstrom": {"Nb1": [1.47, 2.17, 8.2], "Nb2": [10.23, 6.58, 2.14], "Nb3": [9.57, 1.17, 10.77], "Nb4": [3.97, 5.49, 1.13], "Nb6": [2.49, 8.58, 11.12], "Nb7": [7.45, 11.7, 5.43], "Nb9": [7.64, 5.92, 8.14], "Nb12": [10.82, 3.91, 7.79], "Nb13": [4.05, 12.13, 6.73], "Nb14": [4.03, 6.61, 8.97], "Nb15": [1.65, 10.51, 8.05], "Nb16": [0.96, 7.01, 7.91], "Nb17": [5.1, 10.25, 9.83], "Nb18": [7.84, 9.59, 7.85], "Nb19": [8.69, 5.08, 4.82], "Nb20": [3.83, 11.7, 0.75], "Nb21": [2.72, 11.06, 4.21], "Nb22": [5.67, 6.61, 3.57], "Nb23": [5.58, 8.79, 5.61], "Nb24": [10.19, 8.4, 10.48], "Nb25": [0.39, 8.31, 4.42], "Nb26": [10.84, 11.63, 3.73], "Nb27": [6.98, 3.79, 10.96], "Nb28": [9.14, 2.95, 1.98], "Nb29": [7.11, 8.26, 0.89], "Nb30": [9.86, 2.13, 5.19], "O33": [6.28, 8.38, 3.78], "O34": [4.08, 5.65, 2.97], "O35": [7.84, 3.83, 1.02], "O36": [9.15, 9.45, 9.1], "O37": [9.31, 4.71, 8.36], "O40": [8.43, 7.89, 11.08], "O41": [1.88, 8.8, 7.6], "O43": [4.17, 8.42, 9.64], "O44": [11.56, 10.46, 7.79], "O46": [1.11, 11.74, 3.84], "O47": [8.57, 11.91, 0.4], "O49": [10.75, 0.32, 5.51], "O50": [1.08, 9.02, 0.71], "O52": [8.19, 7.59, 7.76], "O53": [10.23, 3.99, 5.77], "O54": [1.57, 10.29, 9.97], "O55": [5.95, 8.79, 7.43], "O57": [0.4, 7.42, 6.05], "O59": [11.26, 7.73, 9.11], "O60": [11.09, 9.84, 4.58], "O61": [0.99, 3.1, 6.8], "O62": [8.59, 7.32, 2.03], "O64": [2.72, 6.2, 7.7], "O65": [4.92, 7.02, 5.3], "O66": [11.91, 5.45, 7.91], "O67": [4.32, 10.05, 5.36], "O68": [11.6, 2.94, 9.2], "O69": [7.39, 9.77, 5.76], "O71": [2.28, 11.22, 6.36], "O72": [6.21, 9.28, 11.17], "O73": [6.73, 10.62, 8.95], "O75": [3.73, 12.55, 4.93], "O76": [10.66, 7.02, 0.37], "O77": [7.03, 5.45, 3.81], "O78": [3.82, 10.85, 8.31], "O79": [8.22, 2.5, 10.36], "O80": [10.83, 9.91, 11.18], "O81": [10.12, 4.73, 2.18], "O82": [2.71, 4.2, 0.83], "O83": [3.62, 1.56, 0.45], "O84": [7.74, 5.2, 6.38], "O85": [5.99, 7.15, 13.11], "O86": [9.65, 6.48, 4.32], "O87": [5.99, 12.11, 6.56], "O88": [8.22, 1.35, 5.48], "O89": [7.59, 9.84, 1.74], "O91": [11.76, 7.39, 3.08], "O92": [5.64, 6.18, 8.24], "O93": [3.78, 10.06, 11.5], "O94": [3.14, 7.12, 0.66], "O95": [5.28, 4.19, 0.61], "O97": [2.0, 9.16, 4.22], "O99": [4.0, 5.41, 10.34], "O100": [2.55, 2.94, 9.68], "O101": [7.32, 5.26, 10.02], "O102": [1.87, 7.36, 9.8], "O104": [10.3, 1.99, 7.13]}}, {"charge": "0", "unpaired_electrons": 2, "carriers": "some trapped elsewhere in the film", "lowest_of_the_charges_tried_at_fermi_levels": "unknown, as one charge has no reliable energy", "formation_energy_in_hse06_ev": 3.98, "formation_energy_in_r2scan_ev": 4.14, "correction_included_in_hse06_ev": 0.06, "O_atoms_that_moved_over_1.2_angstrom_and_may_have_moved_the_defect": 1, "atoms_with_most_spin": [{"atom": "Nb19", "spin": 0.7, "from_where_the_vacancy_was_made_angstrom": 4.7, "bonds": "O at 1.79, O at 1.99, O at 2.02, O at 2.04, O at 2.13, O at 2.58 Å"}, {"atom": "Nb20", "spin": 0.52, "from_where_the_vacancy_was_made_angstrom": 8.2, "bonds": "O at 1.94, O at 1.99, O at 2.00, O at 2.02, O at 2.03, O at 2.06 Å"}], "other_minima": [{"uncorrected_energy_over_this_in_hse06_ev": 0.05, "unpaired_electrons": 2}, {"uncorrected_energy_over_this_in_hse06_ev": 0.53, "unpaired_electrons": 0}, {"uncorrected_energy_over_this_in_hse06_ev": 0.89, "unpaired_electrons": 0, "carriers": "on or beside the defect"}], "unpaired_electrons_tried_in_either_method": [0, 2], "starts": {"HSE06": 5, "r²SCAN": 24}, "largest_force_ev_per_angstrom": 0.045, "relaxed_positions_of_atoms_that_moved_over_0.15_angstrom": {"Nb1": [1.5, 2.15, 8.2], "Nb2": [10.26, 6.64, 2.17], "Nb3": [9.65, 1.19, 10.82], "Nb4": [4.04, 5.51, 1.11], "Nb5": [10.44, -0.04, 7.46], "Nb6": [2.54, 8.6, 11.08], "Nb7": [7.47, 11.7, 5.41], "Nb8": [3.85, 3.29, 10.98], "Nb9": [7.62, 5.83, 7.96], "Nb12": [10.88, 3.91, 7.76], "Nb13": [4.05, 12.13, 6.7], "Nb14": [4.08, 6.62, 8.91], "Nb15": [1.64, 10.5, 8.03], "Nb16": [0.99, 7.01, 7.89], "Nb17": [5.1, 10.29, 9.78], "Nb18": [7.85, 9.55, 7.81], "Nb19": [8.92, 5.17, 4.71], "Nb21": [2.7, 11.02, 4.19], "Nb22": [5.73, 6.63, 3.55], "Nb23": [5.58, 8.81, 5.56], "Nb25": [0.32, 8.29, 4.42], "Nb26": [10.86, 11.64, 3.73], "Nb27": [7.04, 3.8, 10.89], "Nb28": [9.06, 2.97, 2.03], "Nb29": [7.12, 8.28, 0.86], "Nb30": [9.85, 2.13, 5.2], "O33": [6.25, 8.43, 3.72], "O34": [4.16, 5.61, 2.94], "O35": [7.87, 3.91, 0.97], "O36": [9.16, 9.33, 9.04], "O37": [9.35, 4.76, 8.3], "O38": [3.28, 1.48, 7.43], "O40": [8.45, 7.87, 11.09], "O41": [1.89, 8.8, 7.56], "O43": [4.24, 8.4, 9.6], "O44": [11.54, 10.47, 7.8], "O46": [1.06, 11.73, 3.84], "O47": [8.63, 11.96, 0.46], "O49": [10.73, 0.32, 5.53], "O50": [1.12, 9.01, 0.67], "O52": [8.18, 7.5, 7.66], "O53": [10.34, 3.97, 5.75], "O54": [1.59, 10.27, 9.95], "O55": [5.96, 8.77, 7.39], "O57": [0.39, 7.38, 6.06], "O59": [11.32, 7.7, 9.11], "O60": [11.03, 9.82, 4.57], "O61": [1.01, 3.07, 6.79], "O62": [8.66, 7.43, 2.05], "O64": [2.78, 6.21, 7.65], "O65": [4.96, 7.04, 5.29], "O66": [11.99, 5.42, 7.92], "O67": [4.28, 10.04, 5.35], "O68": [11.63, 2.95, 9.19], "O69": [7.4, 9.76, 5.72], "O71": [2.26, 11.25, 6.37], "O72": [6.24, 9.31, 11.19], "O73": [6.78, 10.58, 8.93], "O75": [3.71, 12.54, 4.91], "O76": [10.68, 6.96, 0.36], "O77": [7.13, 5.58, 3.82], "O78": [3.83, 10.83, 8.28], "O82": [2.77, 4.24, 0.78], "O83": [3.63, 1.59, 0.47], "O84": [7.74, 5.1, 6.31], "O85": [6.04, 7.13, 13.07], "O86": [9.82, 6.68, 4.36], "O87": [5.98, 12.07, 6.54], "O88": [8.2, 1.34, 5.52], "O89": [7.62, 9.88, 1.74], "O91": [11.86, 7.43, 2.99], "O92": [5.7, 6.12, 8.11], "O93": [3.82, 10.05, 11.45], "O94": [3.2, 7.13, 0.63], "O97": [1.91, 9.15, 4.27], "O99": [4.07, 5.43, 10.27], "O100": [2.6, 2.94, 9.67], "O101": [7.37, 5.24, 9.88], "O102": [1.95, 7.35, 9.76], "O103": [4.95, 11.94, 10.49], "O104": [10.28, 2.0, 7.16]}}, {"charge": "−1", "unpaired_electrons": 1, "carriers": "some trapped elsewhere in the film", "lowest_of_the_charges_tried_at_fermi_levels": "unknown, as one charge has no reliable energy", "formation_energy_in_r2scan_ev": 7.2, "O_atoms_that_moved_over_1.2_angstrom_and_may_have_moved_the_defect": 1, "atoms_with_most_spin": [{"atom": "Nb19", "spin": -0.67, "from_where_the_vacancy_was_made_angstrom": 4.7, "bonds": "O at 1.78, O at 1.97, O at 1.99, O at 2.04, O at 2.11 Å"}, {"atom": "Nb7", "spin": 0.67, "from_where_the_vacancy_was_made_angstrom": 6.6, "bonds": "O at 1.85, O at 1.97, O at 2.03, O at 2.12, O at 2.17, O at 2.21 Å"}, {"atom": "Nb17", "spin": 0.63, "from_where_the_vacancy_was_made_angstrom": 5.5, "bonds": "O at 1.96, O at 2.04, O at 2.04, O at 2.08, O at 2.13, O at 2.16, O at 2.31 Å"}], "other_minima": [{"uncorrected_energy_over_this_in_hse06_ev": 0.0, "unpaired_electrons": 3}, {"uncorrected_energy_over_this_in_hse06_ev": 0.05, "unpaired_electrons": 1}, {"uncorrected_energy_over_this_in_hse06_ev": 0.19, "unpaired_electrons": 3}], "unpaired_electrons_tried_in_either_method": [1, 3], "starts": {"HSE06": 4, "r²SCAN": 31}, "largest_force_ev_per_angstrom": 0.019, "relaxed_positions_of_atoms_that_moved_over_0.15_angstrom": {"Nb1": [1.51, 2.16, 8.19], "Nb2": [10.27, 6.56, 2.12], "Nb3": [9.58, 1.14, 10.8], "Nb4": [4.0, 5.53, 1.23], "Nb5": [10.47, -0.03, 7.44], "Nb6": [2.5, 8.59, 11.07], "Nb7": [7.52, 11.7, 5.42], "Nb9": [7.56, 5.87, 8.11], "Nb12": [10.82, 3.92, 7.82], "Nb13": [4.04, 12.13, 6.68], "Nb14": [3.95, 6.51, 8.93], "Nb15": [1.68, 10.51, 7.98], "Nb16": [0.94, 7.03, 7.88], "Nb17": [5.13, 10.08, 9.65], "Nb18": [7.8, 9.69, 7.95], "Nb19": [8.8, 5.17, 4.82], "Nb20": [3.95, 11.72, 0.6], "Nb21": [2.74, 11.05, 4.11], "Nb22": [5.63, 6.72, 3.7], "Nb23": [5.57, 8.88, 5.77], "Nb24": [10.2, 8.39, 10.49], "Nb25": [0.39, 8.31, 4.37], "Nb26": [10.88, 11.65, 3.7], "Nb27": [6.99, 3.78, 11.0], "Nb28": [9.13, 2.91, 2.04], "Nb29": [7.09, 8.22, 0.86], "Nb30": [9.83, 2.15, 5.21], "O33": [6.13, 8.5, 3.87], "O34": [4.06, 5.71, 3.07], "O35": [7.83, 3.82, 1.06], "O36": [9.2, 9.42, 9.08], "O37": [9.29, 4.77, 8.39], "O39": [3.56, 10.95, 2.47], "O40": [8.47, 7.85, 11.07], "O41": [1.89, 8.78, 7.55], "O43": [4.17, 8.28, 9.6], "O44": [11.55, 10.49, 7.76], "O45": [5.45, 2.94, 10.21], "O46": [1.11, 11.75, 3.77], "O47": [8.59, 11.89, 0.45], "O48": [10.48, 1.62, 3.41], "O49": [10.73, 0.35, 5.51], "O50": [1.13, 9.01, 0.7], "O52": [8.0, 7.59, 7.88], "O53": [10.23, 4.0, 5.82], "O54": [1.51, 10.21, 9.93], "O55": [5.8, 9.04, 7.7], "O56": [1.9, -0.33, 0.23], "O57": [0.39, 7.41, 6.02], "O59": [11.28, 7.73, 9.08], "O60": [11.1, 9.84, 4.53], "O61": [0.98, 3.11, 6.81], "O62": [8.63, 7.29, 2.01], "O64": [2.7, 6.13, 7.62], "O65": [4.97, 7.1, 5.51], "O66": [11.9, 5.46, 7.89], "O67": [4.27, 10.08, 5.43], "O68": [11.61, 2.97, 9.22], "O69": [7.38, 9.65, 5.9], "O71": [2.19, 11.25, 6.3], "O72": [6.22, 9.16, 11.16], "O73": [6.85, 10.81, 9.07], "O75": [3.71, 12.54, 4.85], "O76": [10.72, 6.98, 0.34], "O77": [7.02, 5.64, 3.94], "O78": [3.72, 10.88, 8.27], "O79": [8.23, 2.5, 10.39], "O80": [10.8, 9.88, 11.23], "O81": [10.15, 4.71, 2.18], "O82": [2.75, 4.21, 0.91], "O83": [3.62, 1.57, 0.52], "O84": [7.67, 5.2, 6.43], "O85": [5.97, 7.16, 13.2], "O86": [9.78, 6.56, 4.3], "O87": [5.89, 12.12, 6.56], "O88": [8.19, 1.44, 5.54], "O89": [7.58, 9.81, 1.74], "O91": [11.84, 7.38, 3.01], "O92": [5.62, 6.08, 8.2], "O93": [3.8, 9.98, 11.34], "O94": [3.15, 7.08, 0.62], "O95": [5.29, 4.27, 0.64], "O97": [1.99, 9.14, 4.2], "O99": [3.93, 5.31, 10.29], "O100": [2.55, 2.89, 9.74], "O101": [7.31, 5.24, 10.01], "O102": [1.9, 7.29, 9.73], "O104": [10.3, 2.01, 7.16]}}, {"charge": "−2", "unpaired_electrons": 2, "carriers": "some trapped elsewhere in the film", "lowest_of_the_charges_tried_at_fermi_levels": "unknown, as one charge has no reliable energy", "formation_energy_in_hse06_ev": 12.0, "correction_included_in_hse06_ev": 0.21, "O_atoms_that_moved_over_1.2_angstrom_and_may_have_moved_the_defect": 1, "atoms_with_most_spin": [{"atom": "Nb19", "spin": 0.68, "from_where_the_vacancy_was_made_angstrom": 4.6, "bonds": "O at 1.78, O at 1.97, O at 1.99, O at 2.04, O at 2.11 Å"}, {"atom": "Nb7", "spin": -0.67, "from_where_the_vacancy_was_made_angstrom": 6.6, "bonds": "O at 1.85, O at 1.98, O at 2.04, O at 2.11, O at 2.18, O at 2.19 Å"}, {"atom": "Nb17", "spin": 0.65, "from_where_the_vacancy_was_made_angstrom": 5.5, "bonds": "O at 1.99, O at 2.01, O at 2.03, O at 2.03, O at 2.16, O at 2.19, O at 2.32 Å"}, {"atom": "Nb20", "spin": 0.55, "from_where_the_vacancy_was_made_angstrom": 8.0, "bonds": "O at 1.85, O at 1.97, O at 2.00, O at 2.05, O at 2.08, O at 2.16 Å"}], "other_minima": [{"uncorrected_energy_over_this_in_hse06_ev": 0.0, "unpaired_electrons": 4}, {"uncorrected_energy_over_this_in_hse06_ev": 0.1, "unpaired_electrons": 4}, {"uncorrected_energy_over_this_in_hse06_ev": 0.44, "unpaired_electrons": 0}], "unpaired_electrons_tried_in_either_method": [0, 2, 4], "starts": {"HSE06": 4, "r²SCAN": 28}, "largest_force_ev_per_angstrom": 0.044, "relaxed_positions_of_atoms_that_moved_over_0.15_angstrom": {"Nb1": [1.5, 2.14, 8.23], "Nb2": [10.27, 6.56, 2.1], "Nb3": [9.62, 1.16, 10.8], "Nb4": [4.0, 5.54, 1.23], "Nb5": [10.45, -0.04, 7.44], "Nb6": [2.48, 8.59, 11.05], "Nb7": [7.5, 11.71, 5.4], "Nb9": [7.54, 5.88, 8.08], "Nb12": [10.81, 3.9, 7.83], "Nb13": [4.03, 12.12, 6.69], "Nb14": [3.91, 6.48, 8.89], "Nb15": [1.66, 10.49, 7.97], "Nb16": [0.94, 7.01, 7.87], "Nb17": [5.11, 10.03, 9.67], "Nb18": [7.78, 9.71, 7.94], "Nb19": [8.81, 5.19, 4.8], "Nb20": [3.94, 11.69, 0.59], "Nb21": [2.72, 11.06, 4.12], "Nb22": [5.63, 6.73, 3.69], "Nb23": [5.55, 8.89, 5.77], "Nb24": [10.18, 8.39, 10.46], "Nb25": [0.37, 8.3, 4.37], "Nb26": [10.87, 11.65, 3.7], "Nb27": [7.0, 3.78, 10.96], "Nb28": [9.09, 2.91, 2.03], "Nb29": [7.1, 8.21, 0.85], "Nb30": [9.82, 2.16, 5.2], "O33": [6.12, 8.51, 3.87], "O34": [4.05, 5.72, 3.08], "O35": [7.83, 3.85, 1.04], "O36": [9.18, 9.43, 9.08], "O37": [9.28, 4.76, 8.37], "O39": [3.54, 10.97, 2.5], "O40": [8.46, 7.82, 11.05], "O41": [1.88, 8.77, 7.52], "O43": [4.16, 8.26, 9.55], "O44": [11.52, 10.48, 7.75], "O45": [5.47, 2.95, 10.19], "O46": [1.08, 11.76, 3.77], "O47": [8.62, 11.91, 0.45], "O48": [10.48, 1.62, 3.41], "O49": [10.73, 0.35, 5.51], "O50": [1.09, 8.97, 0.7], "O52": [7.99, 7.59, 7.87], "O53": [10.24, 4.01, 5.81], "O54": [1.49, 10.18, 9.93], "O55": [5.79, 9.02, 7.69], "O56": [1.86, -0.4, 0.27], "O57": [0.38, 7.39, 6.0], "O59": [11.28, 7.74, 9.07], "O60": [11.08, 9.83, 4.54], "O61": [0.98, 3.12, 6.86], "O62": [8.61, 7.27, 2.0], "O64": [2.68, 6.1, 7.56], "O65": [4.97, 7.1, 5.5], "O66": [11.88, 5.45, 7.92], "O67": [4.25, 10.09, 5.43], "O68": [11.56, 2.95, 9.24], "O69": [7.35, 9.67, 5.88], "O71": [2.15, 11.25, 6.3], "O72": [6.23, 9.15, 11.12], "O73": [6.84, 10.83, 9.0], "O75": [3.68, 12.54, 4.86], "O76": [10.71, 6.96, 0.33], "O77": [7.02, 5.65, 3.93], "O78": [3.68, 10.86, 8.24], "O79": [8.25, 2.52, 10.37], "O80": [10.78, 9.87, 11.24], "O81": [10.15, 4.73, 2.19], "O82": [2.75, 4.21, 0.91], "O83": [3.69, 1.59, 0.53], "O84": [7.67, 5.21, 6.4], "O85": [5.96, 7.17, 13.19], "O86": [9.78, 6.6, 4.31], "O87": [5.87, 12.13, 6.55], "O88": [8.18, 1.45, 5.53], "O89": [7.6, 9.78, 1.71], "O91": [11.84, 7.37, 3.0], "O92": [5.61, 6.07, 8.17], "O93": [3.79, 9.89, 11.38], "O94": [3.13, 7.04, 0.58], "O95": [5.29, 4.3, 0.6], "O97": [1.97, 9.14, 4.2], "O99": [3.89, 5.28, 10.22], "O100": [2.53, 2.83, 9.77], "O101": [7.32, 5.25, 9.98], "O102": [1.91, 7.25, 9.67], "O103": [4.88, 11.83, 10.47], "O104": [10.29, 2.01, 7.15]}}], "notes_on_the_results": {"warnings": ["A later check found that this learned potential's quench tends to leave Nb₂O₅ too open. We haven't tested how that affects the defects."]}}